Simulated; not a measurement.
{"formula": "Fe2Rh3", "space_group": "I4/mmm", "property": "Bader charges", "method": {"name": "r²SCAN, with Bader's analysis of the density", "program": "our DFT code", "known_error": "In our tests on over 100 crystals, our DFT code's and VASP's mean charges of an element differed by 0.01 e in the median, and by about 0.3 e at most, in perchlorates, where our DFT code's match a calculation with all the electrons."}, "notes": ["Sites are numbered by element in the order of the structure's list, and are given only where an element's atoms differ by 0.05 e or more.", "A Bader charge is not an oxidation state: in a salt it's usually smaller, and in an alloy it also counts how the atoms share the space.", "Our own script averages the atoms' charges, and gives any maximum of the density on a bond between two like atoms of a non-metal or metalloid to those atoms.", "Electrons between the atoms, as in an electride, count as an atom's unless the density has a maximum there.", "The remaining notes are on the crystal's structure and ground state.", "r²SCAN puts the magnetic metals Cr, Fe and Co too low in energy beside many of their compounds, so one that has been made can seem unstable, most of all where that element is among its competing phases.", "r²SCAN can give a metal moments that are too large, or that the real one lacks, and can choose the wrong order."], "caution": "The crystal's structure or ground state is in some doubt; see the notes after the results.", "structure": {"cell": {"a": 2.978, "c": 15.386}, "sites": [["Fe", "4e", 0, 0, 0.4003], ["Rh", "2a", 0, 0, 0], ["Rh", "4e", 0, 0, 0.1907]], "relaxed_in": "r²SCAN", "starting_structure": "a calculated one from the Alexandria database"}, "values": {"mean_charges_e": {"Fe": 0.72, "Rh": -0.48}, "charges_of_unlike_sites_e": {"Rh1": -0.63, "Rh2": -0.4}, "mean_basin_volumes_Å3": {"Fe": 10.0, "Rh": 16.1}}, "ground_state": {"method": "r²SCAN", "program": "our DFT code", "energy_above_hull_meV_per_atom": 12, "magnetic_order": "ferromagnetic"}, "notes_on_the_results": {"notes": ["The remaining notes are on the crystal's structure and ground state.", "The crystal's relaxation moved far from the starting structure.", "The ground state leaves out spin–orbit coupling, which is strong on Rh, and can change or remove the moments, and with them the order and any gap."]}, "run_times": {"this_property": ["Our DFT code, r²SCAN single point with Bader charges (5 atoms, 1,600 k-points, spin-polarised): 45 s on 4 vCPUs (AMD EPYC)."]}}